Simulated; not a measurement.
{"formula": "Rb2GeBr4", "space_group": "I4/mmm", "property": "band gap", "method": {"name": "HSE06, without phonons or spin–orbit coupling, but for the values that name the coupling", "program": "dft", "known_error": "In our tests on 31 oxides and halides of Zn, Cd, Ga, In, Ge, Sn or Sb, HSE06's gap was nearly always narrower than the measured one, by 0.55 eV on average."}, "notes": ["Coordinates of k are in the reciprocal axes of the conventional cell."], "structure": {"cell": {"a": 5.405, "c": 17.09}, "sites": [["Rb", "4e", 0, 0, 0.3605], ["Ge", "2a", 0, 0, 0], ["Br", "4c", 0, 0.5, 0], ["Br", "4e", 0, 0, 0.1637]], "relaxed_in": "r²SCAN+rVV10", "starting_structure": "a calculated one from the Open Quantum Materials Database"}, "values": {"band_gap_eV": 1.55, "gap_type": "direct", "valence_top_at": "zone-boundary point k = (0.5, 0.5, 0)", "conduction_bottom_at": "zone-boundary point k = (0.5, 0.5, 0)", "least_direct_gap_eV": 1.55, "band_gap_with_spin_orbit_eV": 1.48}, "ground_state": {"method": "r²SCAN+rVV10", "program": "dft", "energy_above_hull_meV_per_atom": 28, "band_gap_eV": 1.19, "magnetic_order": "none"}, "notes_on_the_results": {"notes": ["The gap with spin–orbit coupling is HSE06's, less the 0.07 eV that the coupling takes from the gap in r²SCAN on this structure."]}, "run_times": {"this_property": ["HSE06 single point with band energies (7 atoms, 75 k-points, bands at 2 k-points): 14 s on 16 vCPUs (Intel Xeon).", "r²SCAN single point, 2 runs (7 atoms): 7 s (36 k-points) and 9 s (147 k-points) on 4 vCPUs (Intel Xeon).", "r²SCAN single point with band energies, 4 runs (7 atoms, 36 k-points): from 6 s (bands at 7 k-points) to 10 s (bands at 16 k-points) on 4 vCPUs (Intel Xeon), summing to 32 s.", "r²SCAN+SOC single point with band energies (7 atoms, 36 k-points, with a search for the band edges over many further k-points): 9 s on 16 vCPUs (Intel Xeon).", "Together these used 9.3 vCPU-minutes.", "Of these, the runs added for a study of the band edges with spin–orbit coupling (methods run: r²SCAN, r²SCAN+SOC) used 5.6 vCPU-minutes.", "A calculation may also rest on runs that weren't added for it."]}}